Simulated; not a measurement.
{"material": "A free film of antipolar orthorhombic (Pbca) Hf0.5Zr0.5O2 with (010) faces, 6 layers of cations thick, at +3% biaxial strain, bare", "series": ["A free film of antipolar orthorhombic (Pbca) Hf0.5Zr0.5O2 with (010) faces, 6 layers of cations thick, bare. What changes is the strain.", "A free film of Hf0.5Zr0.5O2 with faces that come from the fluorite cube's {100}, 6 layers of cations thick, at +3% biaxial strain, bare. What changes is the phase and its face.", "A free film of a compound in the phase antipolar orthorhombic (Pbca) with (010) faces, 6 layers of cations thick, at +3% biaxial strain, bare. What changes is the compound."], "method": "Plane-wave PAW DFT in VASP 6.6.1, with static nuclei and a 600 eV cutoff, on a neutral periodic film of Zr12Hf12O48 with 14 Å of vacuum and a dipole correction. It was cut from the crystal's r²SCAN+rVV10 structure (indexed on a cell of 10.023, 5.238 and 5.063 Å at 90.0°, 90.0° and 90.0°), with a face of 5.215 × 10.323 Å at 90.0°. Hf and Zr fill alternate planes, which cross the film. Energies are on a 2×1 k-mesh that is shifted off Γ. Levels are on a 2×2 one with Γ, which can miss a band's edge, and so are HSE06's energies, as differences from r²SCAN+rVV10's. One-shot HSE06 is HSE06's energy and levels on r²SCAN+rVV10's orbitals, without self-consistency. There is no vibrational energy, substrate or electrode. The learned potential PET-MAD, with an electrostatic term of ours, relaxed 2800 arrangements of a face on 5 cuts of the crystal, with the inside held, and then 79 whole films. It also relaxed 21 starts made from the forms that like films take at another thickness or strain, in a smaller cell or in a like compound, or from its own with Hf and Zr exchanged. This film comes from such a start. With steps from PET-MAD, r²SCAN+rVV10 relaxed 6 structures, and this is the lowest that keeps the phase. The others ended +0.17, +0.23, +0.23, +0.55 and -1.28 eV from it. No larger cell was searched, and no other phase unless this film or a like one fell into it. Every atom was free, with no symmetry. The other functionals' values are single points on that structure and on its crystal's. By our own marks, a film keeps its phase if at most a twentieth of its middle layers' bonds break, as few are new, and as vectors they lie within 0.35 Å of the crystal's on average. A bond that moves by over 1.2 Å counts as broken.", "known_errors": ["r²SCAN+rVV10's bare surface energies, as means over Wulff shapes, against 17 measured on oxides, nearly all by calorimetry on powders: 28% off on average (our mark is 25%), and 7 are too large in size; the changes between them are 79% off (mark 50%), and 37 of 49 go the right way. This missed our marks. The measurements disagree too: monoclinic ZrO2 has 3.45 J/m² by its heat of solution (Radha et al., 2009), and 1.93 by that of adsorbing water (Drazin and Castro, 2015).", "r²SCAN+rVV10's shifts of the outer atoms, against 18 from diffraction on TiO2, Al2O3, MgO and ZnO: 64% off on average (our mark is 40%), and 12 are too large in size; 16 of 18 have the right sign. This missed our marks.", "The crystals' ionisation energies in HSE06, one-shot or self-consistent, against 9 from photoemission on oxides and GaN: 7% off on average (our mark is 10%), and 3 are too large in size; the changes between them are 71% off (mark 50%), and 24 of 27 go the right way. This missed our marks.", "A search with twice the effort, from another seed, found a lower form, by over 0.02 J/m², in 0 of 40 bare films that keep their phase. The largest gain was 0.00 J/m², or 0% of their mean surface energy.", "The records give the forms so found, but a film with no such start may have missed as much.", "In PBEsol, Quantum ESPRESSO's energies for each area differ from VASP's by 1.1% on average, in 82 of our bare films.", "On average over the 306 of our bare Hf0.5Zr0.5O2 films that had both, one-shot HSE06 differs from self-consistent HSE06 by 0.2% in the energy for each area, +0.05 eV (+0.6%) in the ionisation energy and +0.13 eV (+2.4%) in the gap."], "doubts": ["Some of these results are doubtful; see the notes after them."], "thickness_at_the_crystal's_density_nm": 1.54, "r²SCAN+rVV10_phase": "Of the 84 bonds that its middle has as cut, it has broken 2, and it has made 0 new. As vectors they lie 0.18 Å from the crystal's. The coordination there is 6.6. So it keeps its phase. It is only metastable, as another film that was found lies 1.28 eV a cell (53 meV per cation) lower in r²SCAN+rVV10, at the same lattice. Of the 84 bonds that that one's middle has as cut, it has broken 8, and it has made 4 new. As vectors they lie 0.61 Å from the crystal's. The coordination there is 6.9. So it has left its phase, as it was cut. Of the compound's crystals that we calculated, each turned and strained to fit, the nearest to its middle is antipolar orthorhombic (Pbca), with the atoms a root-mean-square 0.45 Å off, and the next is polar orthorhombic (Pca2₁), at 0.54 Å. That is no close fit.", "energies": {"about": "The film's energy over that of its crystal under the same strain, for the area of its two faces, so it's their mean.", "surface_energy_J_per_m2": {"r²SCAN+rVV10": 1.758, "r²SCAN": 1.481, "PBEsol": 1.353, "LDA": 1.59, "one-shot HSE06": 1.265, "spread_as_percent_of_the_main_value": 28}, "the_compound's_usual_phase": "monoclinic (P2₁/c)", "the_film's_energy_over_that_phase's_crystal_meV_per_cation": {"r²SCAN+rVV10": 591.7, "r²SCAN": 520.7, "PBEsol": 499.0, "LDA": 590.6, "one-shot HSE06": 486.5}, "its_own_crystal's_part_of_that_meV_per_cation": {"r²SCAN+rVV10": 99.4, "r²SCAN": 105.8, "PBEsol": 120.2, "LDA": 145.2, "one-shot HSE06": 132.3}}, "r²SCAN+rVV10_stress": {"about": "The film's stress beyond its crystal's, as the mean of its two faces. It's positive where a face would shrink, and x is along the cell's first axis.", "surface_stress_N_per_m": {"xx": -5.8, "yy": -3.83, "xy": -1.26}, "the_crystal's_own_GPa": {"xx": 12.83, "yy": 11.96, "xy": 0.0}}, "levels_eV": {"the_top's_vacuum_over_the_bottom's": {"r²SCAN+rVV10": -0.04, "r²SCAN": -0.04, "PBEsol": -0.03, "LDA": -0.03}, "about_the_edges": "Against the vacuum beside each face. The film's own edges are its last filled and first empty levels, wherever in the film they lie. The crystal's edges are those of the bulk, placed by the mean potential at the middle layers' cations, so they leave out surface states and confinement.", "the_film's_own_edges": {"r²SCAN+rVV10": {"top": {"ionisation_energy": 8.16, "electron_affinity": 4.01}, "bottom": {"ionisation_energy": 8.19, "electron_affinity": 4.05}, "gap": 4.15}, "one-shot HSE06": {"top": {"ionisation_energy": 8.92, "electron_affinity": 3.54}, "bottom": {"ionisation_energy": 8.95, "electron_affinity": 3.57}, "gap": 5.38}}, "the_crystal's_edges": {"r²SCAN+rVV10": {"top": {"ionisation_energy": 8.21, "electron_affinity": 4.09}, "bottom": {"ionisation_energy": 8.25, "electron_affinity": 4.12}, "gap": 4.13}, "one-shot HSE06": {"top": {"ionisation_energy": 8.97, "electron_affinity": 3.62}, "bottom": {"ionisation_energy": 9.01, "electron_affinity": 3.65}, "gap": 5.35}}}, "r²SCAN+rVV10_structure": {"about": "Coordinations are Hoppe's effective ones, with their weighted bond lengths. An anion's charge is Bader's, with its hydrogens'. A face's anions are those down to 1.2 Å under its outer layer of cations.", "space_group_within_0.05_A": "P1", "its_cut_leaves_two_like_faces": true, "the_crystal": {"coordination": 6.9, "bond_A": 2.166, "bader_charge_e": 2.68, "anions": ["8 O on 3 cations at 2.13 Å, -1.33 e", "8 O on 4 cations at 2.21 Å, -1.35 e"]}, "layers_of_cations_from_the_top": {"coordination": [4.9, 6.5, 6.6, 6.6, 6.5, 4.9], "bond_A": [2.054, 2.142, 2.156, 2.157, 2.141, 2.051], "bader_charge_e": [2.59, 2.65, 2.68, 2.68, 2.66, 2.59]}, "spacings_between_them_A": [2.529, 2.658, 2.555, 2.65, 2.539], "their_changes_from_the_crystal's_percent": [-1.5, 3.6, -0.5, 3.2, -1.1], "each_face's_anions_and_any_foreign_ones_inside": {"top": ["4 O on 2 cations at 1.96 Å, -1.22 e", "2 O on 3 cations at 2.11 Å, -1.34 e", "1 O on 4 cations at 2.21 Å, -1.37 e"], "bottom": ["4 O on 2 cations at 1.96 Å, -1.22 e", "2 O on 3 cations at 2.11 Å, -1.34 e", "1 O on 4 cations at 2.21 Å, -1.37 e"]}, "cell_A": [[5.215, 0.0, 0.0], [0.0, 10.323, 0.0], [0.0, 0.0, 29.4]], "fractional_positions": {"O": "0.8689 0.7004 0.7620; 0.8719 0.9842 0.7578; 0.4351 0.4707 0.7553; 0.9805 0.2677 0.7500; 0.3484 0.7262 0.7061; 0.4760 0.2246 0.6960; 0.9519 0.4986 0.6852; 0.0770 0.9938 0.6773; 0.8629 0.7488 0.6723; 0.5904 0.9997 0.6689; 0.4574 0.4997 0.6650; 0.0012 0.2459 0.6593; 0.1921 0.7993 0.6083; 0.4467 0.2850 0.6066; 0.0295 0.5283 0.5952; 0.0618 0.0323 0.5871; 0.5538 0.0297 0.5855; 0.5481 0.5152 0.5793; 0.6739 0.7904 0.5707; 0.9391 0.2936 0.5688; 0.1621 0.7254 0.5189; 0.4453 0.2265 0.5189; 0.0381 0.4869 0.5037; 0.0608 0.9893 0.5031; 0.5565 0.9869 0.4973; 0.5329 0.4864 0.4964; 0.9469 0.2240 0.4795; 0.6589 0.7208 0.4790; 0.4306 0.2920 0.4299; 0.1773 0.7867 0.4272; 0.0425 0.5159 0.4205; 0.0587 0.0289 0.4146; 0.5580 0.0319 0.4137; 0.5194 0.5295 0.4051; 0.9427 0.2870 0.3914; 0.6894 0.8033 0.3908; 0.4836 0.2460 0.3400; 0.9621 0.4986 0.3350; 0.0856 0.9987 0.3312; 0.3591 0.7494 0.3277; 0.5668 0.9951 0.3230; 0.4484 0.4985 0.3149; 0.9658 0.2197 0.3013; 0.8497 0.7247 0.2940; 0.4703 0.2649 0.2493; 0.9383 0.4743 0.2445; 0.3618 0.9852 0.2425; 0.3648 0.6987 0.2380", "Hf": "0.0389 0.8366 0.7277; 0.2226 0.3650 0.7139; 0.1850 0.6364 0.6466; 0.3217 0.1164 0.6387; 0.2909 0.3885 0.5495; 0.3155 0.8902 0.5491; 0.2861 0.6194 0.4625; 0.3045 0.1261 0.4620; 0.3225 0.9053 0.3760; 0.2619 0.3945 0.3739; 0.3095 0.1264 0.2873; 0.1414 0.5983 0.2790", "Zr": "0.6411 0.5974 0.7231; 0.8180 0.1264 0.7142; 0.7629 0.3929 0.6259; 0.8211 0.9056 0.6236; 0.8052 0.1282 0.5379; 0.7862 0.6199 0.5366; 0.8158 0.8890 0.4511; 0.7871 0.3865 0.4499; 0.8177 0.1162 0.3613; 0.6887 0.6372 0.3538; 0.7179 0.3643 0.2831; 0.5350 0.8375 0.2701"}}, "notes_on_the_results": {"doubts": ["Any faces with which it leaves its phase are passed over, so its faces needn't be those that it has at other thicknesses.", "No barrier towards the lower film was calculated, so this one may only rest on a shoulder on the way there."]}, "run_times": ["a crystal's r²SCAN+rVV10 relaxation in VASP, with steps from PET-MAD, 6 runs (12 to 24 atoms): 246 to 1,098 s each on 16 vCPUs (AMD EPYC, Intel Xeon).", "a search of the faces with the learned potential PET-MAD, 6 runs (72 atoms): 421 to 1,126 s each on 16 vCPUs (AMD EPYC, Intel Xeon).", "a film's r²SCAN+rVV10 relaxation in VASP, with steps from PET-MAD, 6 runs (72 atoms): 722 to 1,140 s each on 16 vCPUs (AMD EPYC, Intel Xeon).", "relaxations with the learned potential PET-MAD, 3 runs (72 atoms): 37 to 137 s each on 8 vCPUs (AMD EPYC, Intel Xeon).", "a film's single points in VASP, in r²SCAN+rVV10, r²SCAN, PBEsol and the LDA, with Bader's charges by critic2 (72 atoms): 1,927 s on 16 vCPUs (AMD EPYC).", "a film's one-shot HSE06 single point in VASP, after one in r²SCAN+rVV10 (72 atoms): 1,381 s on 32 vCPUs (Intel Xeon).", "a crystal's single points in VASP, in r²SCAN+rVV10, r²SCAN, PBEsol and the LDA, with Bader's charges by critic2, 2 runs (24 atoms): 326 to 329 s each on 8 vCPUs (AMD EPYC, Intel Xeon).", "a crystal's one-shot HSE06 single point in VASP, after one in r²SCAN+rVV10, 3 runs (24 atoms): 231 to 303 s each on 16 vCPUs (AMD EPYC, Intel Xeon).", "a crystal's single points in VASP, in r²SCAN+rVV10, r²SCAN, PBEsol and the LDA, with Bader's charges by critic2, 2 runs (12 to 24 atoms): 322 to 505 s each on 16 vCPUs (AMD EPYC).", "a crystal's one-shot HSE06 single point in VASP, after one in r²SCAN+rVV10 (12 atoms): 210 s on 8 vCPUs (AMD EPYC)."]}